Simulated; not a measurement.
{"formula": "La3Fe2Ge2N3", "space_group": "I4/mmm", "property": "band gap", "method": {"name": "HSE06, without phonons or spin–orbit coupling", "program": "dft", "known_error": "In our tests HSE06 left no gap in two magnets that are measured to have one of about 1 eV or more."}, "notes": ["The calculation keeps the crystal's symmetry, so it could miss a gap that needs orbitals or charges to order, or atoms to pair.", "The remaining notes are on the crystal's structure and ground state.", "r²SCAN can give a metal moments that are too large, or that the real one lacks, and can choose the wrong order."], "caution": "The crystal's structure or ground state is in some doubt; see the notes after the results.", "structure": {"cell": {"a": 3.799, "c": 23.355}, "sites": [["La", "2a", 0, 0, 0], ["La", "4e", 0, 0, 0.3872], ["Fe", "4d", 0, 0.5, 0.25], ["Ge", "4e", 0, 0, 0.1868], ["N", "2b", 0, 0, 0.5], ["N", "4e", 0, 0, 0.1051]], "relaxed_in": "r²SCAN", "starting_structure": "a guess, made by putting other elements into another crystal's structure, and relaxing or resizing it with learned potentials"}, "values": {"band_gap_eV": 0.0}, "ground_state": {"method": "r²SCAN", "program": "dft", "energy_above_hull_meV_per_atom": 0, "band_gap_eV": 0.0, "magnetic_order": "ferromagnetic", "kind_of_order_is_decided_in_this_method": false}, "notes_on_the_results": {"notes": ["Neither spin has a gap at the Fermi level in HSE06.", "The remaining notes are on the crystal's structure and ground state.", "The magnetic order is undecided, since the lowest states are too close to rank with confidence."]}, "run_times": {"this_property": ["HSE06 single point with band energies, 2 runs (10 atoms, 147 k-points, bands at 9 k-points, spin-polarised): 1.7 to 1.8 min each on 16 vCPUs.", "PBEsol+U single point (10 atoms, 25 k-points, spin-polarised): 7 s on 4 vCPUs (AMD EPYC).", "PBEsol+U search for the lowest filling of the orbitals (10 atoms, 25 k-points, spin-polarised, light settings): 64 s on 4 vCPUs (AMD EPYC).", "PBEsol+U single point (10 atoms, 25 k-points, spin-polarised): 6 s on 4 vCPUs (AMD EPYC).", "Together these used 61 vCPU-minutes."]}}